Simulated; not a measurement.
{"formula": "Li2PbThBr8", "space_group": "P-1", "property": "refractive index and optical absorption", "method": {"name": "r²SCAN with spin–orbit coupling, by independent particles, with the shift that would give HSE06's gap without the coupling, and without excitons, local fields or phonons", "program": "dft", "known_error": "In our tests it missed 15 measured gaps of compounds of Tl, Pb or Bi by 0.4 eV on average, mostly too low, and eight refractive indices were 4% too high."}, "notes": ["Each transition is smeared by 0.1 eV, which limits how well an onset is placed.", "In our tests on five halides of Tl or Pb, HSE06's gap with the coupling was 0.4 to 1.0 eV narrower than the measured one.", "The remaining notes are on the crystal's structure and ground state.", "Without spin–orbit coupling, the gap in r²SCAN+rVV10 of a halide of Tl or Pb is typically about 10% too narrow.", "With spin–orbit coupling a gap in r²SCAN+rVV10 is usually too narrow, so it needn't be nearer the real one than the gap without."], "structure": {"cell": {"a": 6.798, "b": 6.943, "c": 8.836, "alpha": 72.11, "beta": 89.98, "gamma": 78.42}, "sites": [["Li", "2i", 0.4588, 0.3546, 0.1726], ["Pb", "1a", 0, 0, 0], ["Th", "1b", 0, 0, 0.5], ["Br", "2i", 0.1199, 0.2404, 0.6771], ["Br", "2i", 0.0981, 0.2678, 0.1993], ["Br", "2i", 0.3883, 0.7491, 0.5466], ["Br", "2i", 0.4135, 0.7389, 0.0649]], "relaxed_in": "r²SCAN+rVV10", "starting_structure": "a calculated one from the Alexandria database"}, "values": {"refractive_index_at_long_wavelengths": 1.92, "electronic_permittivity": 3.7, "refractive_index_at_589_nm": 1.99, "refractive_index_at_589_nm_by_polarisation": {"at 30° from b": 1.92, "at 31° from c": 2.01, "at 47° from a": 2.03}, "birefringence_at_long_wavelengths": 0.088, "birefringence_at_589_nm": 0.107, "abbe_number": 20, "onset_of_direct_absorption_at_1_per_μm_eV": 4.09, "onset_above_band_gap_eV": 0.11, "onset_of_direct_absorption_at_10_per_μm_eV": 4.12, "direct_absorption_at_589_nm_per_μm": 0, "efficiency_of_an_ideal_solar_cell_0.5_μm_thick_by_direct_absorption_percent": 0.0}, "ground_state": {"method": "r²SCAN+rVV10", "program": "dft", "energy_above_hull_meV_per_atom": 58, "magnetic_order": "none"}, "notes_on_the_results": {"notes": ["Every transition is moved up by 0.75 eV, which without the coupling would make the least direct gap 4.49 eV, as in HSE06. The coupling narrows r²SCAN's least direct gap by 0.39 eV, to 3.34 eV, which the shift makes 4.09 eV. It narrows r²SCAN's band gap by 0.31 eV, and the same change turns the 4.30 eV in HSE06 into 3.99 eV.", "All polarisations reach 1 per μm together, at 4.09 eV.", "Up to 11 eV, the mean ε₂, smoothed by 0.1 eV, has peaks of 2.2 at 4.3 eV, 5.6 at 6.2 eV and 4.0 at 9.6 eV.", "Without the coupling, by the same functional and shift, absorption would reach 1 per μm at 4.54 eV, which is 0.24 eV above its band gap of 4.30 eV; the spread between polarisations would be 0.12 eV; the index at 589 nm would be 1.96; the Abbe number would be 23.4; a film's efficiency would be 0.0%.", "HSE06's own gap with the coupling is 3.80 eV, where this spectrum takes 3.99."]}, "run_times": {"this_property": ["r²SCAN single point (12 atoms, 24 k-points): 15 s on 4 vCPUs (Intel Xeon).", "r²SCAN single point (12 atoms, 120 k-points): 10 s on 16 vCPUs (Intel Xeon).", "r²SCAN single point with band energies, 2 runs (12 atoms, 24 k-points): 5 s (bands at 36 k-points) and 11 s (bands at 104 k-points) on 16 vCPUs.", "HSE06 single point with band energies (12 atoms, 18 k-points, bands at 8 k-points): 15 s on 16 vCPUs (Intel Xeon).", "r²SCAN+SOC single point with band energies (12 atoms, 24 k-points, with a search for the band edges over many further k-points): 16 s on 16 vCPUs (Intel Xeon).", "r²SCAN+SOC single point with independent-particle optics (12 atoms, 48 k-points, 384-point k-mesh for the optics, 248 bands): 12 min on 16 vCPUs (Intel Xeon).", "r²SCAN single point with independent-particle optics (12 atoms, 48 k-points, 384-point k-mesh for the optics, 124 bands): 60 s on 16 vCPUs (Intel Xeon).", "r²SCAN single point with independent-particle optics (12 atoms, 48 k-points, 124 bands, k·p interpolation between the k-points): 1.7 min on 4 vCPUs (Intel Xeon).", "Together these used 3.9 vCPU-hours."]}}